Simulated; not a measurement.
{"formula": "Ca2Rh4ZnGa3", "space_group": "P-4m2", "property": "surface energy and work function", "of": {"face": "(1 0 1)", "terminations": ["1.5 Ca (out of 2 Ca), with RhGa at 0.97 Å beneath it as cut", "0.5 Ca (out of 2 Ca), with RhZn at 0.94 Å beneath it as cut"]}, "method": {"name": "r²SCAN on a slab", "program": "dft", "known_error": "In our r²SCAN tests, work functions were 0.2 eV too low on average and up to 0.7 (37 faces of 16 crystals), and five elements' mean surface energies within 21% of measurement; compounds' are untested."}, "notes": ["The surface stress is rough: in our test on one face of a metal, it went from 0.8 to 1.9 N/m with the mesh and the thickness.", "The cut shares one plane's atoms unevenly between the two sides, and a face that ends in a whole plane can have very different values.", "The slab's two sides differ, so its energy and stress are their means, and any pair of numbers is in the order of the terminations.", "The slab is bare and stoichiometric. A learned potential (PET-OMat) chose its cut and starting positions, from which r²SCAN relaxed it, with its middle held. A reconstruction may have been missed, and no other thickness was tried."], "values": {"mean_surface_energy_J_per_m2": 1.41, "work_function_eV": [2.96, 3.77], "mean_tensile_surface_stress_averaged_over_directions_N_per_m": 1.0, "outer_atoms_move_out_from_slab_middle_A": [{"Ca": {"least": -0.41, "greatest": -0.25}}, {"Ca": -0.29}]}, "structure": {"cell": {"a": 4.272, "c": 9.841}, "sites": [["Ca", "2g", 0, 0.5, 0.2407], ["Rh", "1a", 0, 0, 0], ["Rh", "1b", 0.5, 0.5, 0], ["Rh", "2g", 0, 0.5, 0.6265], ["Zn", "1c", 0.5, 0.5, 0.5], ["Ga", "1d", 0, 0, 0.5], ["Ga", "2g", 0, 0.5, 0.8755]], "relaxed_in": "r²SCAN", "starting_structure": "a calculated one from the Alexandria database", "slab": {"atoms": 60, "thickness_A": 11.8, "surface_cell": {"a": 8.54, "b": 10.73, "gamma": 90.0}}}, "ground_state": {"method": "r²SCAN", "program": "dft", "energy_above_hull_meV_per_atom": 28, "magnetic_order": "none"}, "notes_on_the_results": {"notes": ["The cut breaks 15.3 Ca–Rh (3.19 to 3.29 Å), 13.1 Ca–Ga (3.23 to 3.33 Å), 6.5 Ca–Zn (3.33 Å), 6.5 Rh–Ga (2.46 to 2.47 Å), 4.4 Rh–Rh (3.02 Å), 4.4 Zn–Ga (3.02 Å) and 2.2 Rh–Zn (2.47 Å) bonds per nm², for the two new faces together.", "Another cut of this face gives 1.38 J/m², as the mean of its two sides."]}, "run_times": {"this_property": ["The learned potential PET-OMat, first guess at the structure, which DFT may not use (10 atoms): 9 s on 4 vCPUs (AMD EPYC).", "The learned potential PET-OMat, screening and relaxations of candidate slabs, 3 runs (at most 112 atoms): from 39 s (1 face) to 7.3 min (13 faces) on 16 vCPUs (AMD EPYC), summing to 9.1 min.", "r²SCAN relaxation in a fixed cell, 5 runs (cell with vacuum): from 54 s (30 atoms, 36 k-points, 4 steps) to 2.6 min (60 atoms, 20 k-points, 5 steps) on 16 vCPUs, summing to 7.6 min.", "r²SCAN single point, 10 runs: from 19 s (10 atoms, 1,183 k-points) to 2.1 min (60 atoms, 42 k-points, cell with vacuum) on 16 vCPUs, summing to 9.1 min.", "Together these used 6.9 vCPU-hours.", "These runs were for 5 cuts of its faces together."]}}